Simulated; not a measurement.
{"formula": "C12H12N2O2S2", "space_group": "P-1", "property": "band gap", "method": {"name": "HSE06, without phonons or spin–orbit coupling, but for the values that name the coupling", "program": "dft", "known_error": "In our tests on crystals of molecules or rare-gas atoms, HSE06's gap was 2 to 4.6 eV narrower than our G₀W₀'s and 3.8 narrower than one measured band gap, though 0.3 above one edge of absorption."}, "notes": ["Coordinates of k are in the reciprocal axes of the conventional cell."], "structure": {"cell": {"a": 6.495, "b": 7.557, "c": 12.258, "alpha": 98.07, "beta": 97.32, "gamma": 97.29}, "sites": [["C", "2i", 0.0289, 0.0123, 0.1814], ["C", "2i", 0.0838, 0.2063, 0.466], ["C", "2i", 0.0989, 0.0843, 0.2933], ["C", "2i", 0.1719, 0.948, 0.1167], ["C", "2i", 0.1737, 0.3398, 0.6916], ["C", "2i", 0.2017, 0.4507, 0.1002], ["C", "2i", 0.3124, 0.0923, 0.337], ["C", "2i", 0.3152, 0.5192, 0.6965], ["C", "2i", 0.3094, 0.5037, 0.2214], ["C", "2i", 0.3833, 0.957, 0.161], ["C", "2i", 0.4741, 0.6399, 0.8888], ["C", "2i", 0.4567, 0.0307, 0.2716], ["H", "2i", 0.0499, 0.3666, 0.0924], ["H", "2i", 0.1342, 0.9912, 0.853], ["H", "2i", 0.0961, 0.3425, 0.7657], ["H", "2i", 0.1218, 0.8909, 0.03], ["H", "2i", 0.1881, 0.5686, 0.0593], ["H", "2i", 0.2246, 0.6309, 0.7076], ["H", "2i", 0.2331, 0.4272, 0.2787], ["H", "2i", 0.2616, 0.2255, 0.6893], ["H", "2i", 0.3173, 0.6483, 0.2509], ["H", "2i", 0.3819, 0.5242, 0.6193], ["H", "2i", 0.3785, 0.9556, 0.6943], ["H", "2i", 0.4897, 0.9067, 0.1069], ["O", "2i", 0.3251, 0.7067, 0.9177], ["O", "2i", 0.3409, 0.3466, 0.0436], ["N", "2i", 0.0249, 0.8503, 0.6319], ["N", "2i", 0.4845, 0.5446, 0.788], ["S", "2i", 0.0377, 0.7076, 0.4245], ["S", "2i", 0.3525, 0.1858, 0.4771]], "relaxed_in": "r²SCAN+rVV10", "starting_structure": "a measured one from the Crystallography Open Database"}, "values": {"band_gap_eV": 4.13, "gap_type": "direct", "valence_top_at": "zone-boundary point k = (−0.5, 0.5, 0.5)", "conduction_bottom_at": "zone-boundary point k = (−0.5, 0.5, 0.5)", "least_direct_gap_eV": 4.13, "band_gap_with_spin_orbit_eV": 4.13}, "ground_state": {"method": "r²SCAN+rVV10", "program": "dft", "energy_above_hull_meV_per_atom": 200, "band_gap_eV": 3.4, "magnetic_order": "none"}, "notes_on_the_results": {"notes": ["Spin–orbit coupling doesn't change the gap in r²SCAN on this structure, and so is taken not to change HSE06's.", "The remaining notes are on the crystal's structure and ground state.", "Its volume ends 7% smaller than in the measured structure from which it began. The calculation leaves out thermal and zero-point expansion."]}, "run_times": {"this_property": ["HSE06 single point with band energies (60 atoms, 12 k-points, bands at 6 k-points): 20 s on 16 vCPUs (AMD EPYC).", "r²SCAN single point, 2 runs (60 atoms): 7 s (18 k-points) and 20 s (80 k-points) on 16 vCPUs (Intel Xeon).", "r²SCAN single point with band energies, 2 runs (60 atoms, 18 k-points): 28 s (bands at 44 k-points) and 40 s (bands at 104 k-points) on 16 vCPUs (Intel Xeon).", "r²SCAN+SOC single point with band energies (60 atoms, 18 k-points, with a search for the band edges over many further k-points): 29 s on 16 vCPUs (AMD EPYC).", "Together these used 38 vCPU-minutes.", "Of these, the runs added for a study of the band edges with spin–orbit coupling (methods run: r²SCAN, r²SCAN+SOC) used 33 vCPU-minutes.", "A calculation may also rest on runs that weren't added for it."]}}